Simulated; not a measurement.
{"formula": "LaMg6Ge2", "space_group": "P4/mmm", "property": "orbital make-up of the electronic states", "method": {"name": "r²SCAN, with Löwdin's projections of the states", "program": "our DFT code", "known_error": "In our tests on 61 crystals, our DFT code and VASP agreed within 0.05 eV on a centre and 1 point on a share nine times in ten, but another choice of orbitals often changes a share by 10 to 60% of itself, and typically moves a centre by 0.1 eV, or by 0.3 for an early metal's d and 0.7 for a metal's p."}, "notes": ["Our DFT code projects the states on free atoms' orbitals, made orthogonal by Löwdin's method, and our own script averages over energy, so counts and shares are approximate.", "A shell's centre is the mean energy of the middle 80% of its filled states, over all its element's atoms, and its marks are the means around their 10% and 90% points. Its count includes its share of the bonds, so a formally empty shell has one too.", "Energies are from the Fermi level, and states are counted down to −12 eV, or −17 for La 5d, Ge 4s and Ge 4p. A shell may have gaps between its marks, so its centre is a mean and needn't be a level. Weight in a distant band can pull a mark far out, and the centre too.", "Densities of states are of both spins, and are converged to about 5%, except beside narrow peaks and in dips. Those at the Fermi level are averaged over about 0.1 eV, so beside a steep edge they take in its tail.", "The d shell of La is wide enough to take in part of the neighbours' states, so its weight in the filled states and at the Fermi level can be too high.", "The f shell of La is empty in the free atom, so its count is mixed in from other states, and its weight in the filled states and at the Fermi level depends much on the projection."], "caution": "Some of these results are doubtful; see the notes after them.", "structure": {"cell": {"a": 4.376, "c": 10.541}, "sites": [["La", "1a", 0, 0, 0], ["Mg", "1b", 0, 0, 0.5], ["Mg", "1d", 0.5, 0.5, 0.5], ["Mg", "4i", 0, 0.5, 0.2781], ["Ge", "2h", 0.5, 0.5, 0.12]], "relaxed_in": "r²SCAN", "starting_structure": "a calculated one from the Alexandria database"}, "values": {"filled_shells": {"La 5d": {"electrons_per_atom": 2.4, "centre_eV": -2.17, "lower_mark_eV": -7.1, "upper_mark_eV": -0.3}, "La 4f": {"electrons_per_atom": 0.2, "centre_eV": -1.46, "lower_mark_eV": -4.5, "upper_mark_eV": -0.2}, "Ge 4s": {"electrons_per_atom": 1.6, "centre_eV": -8.62, "lower_mark_eV": -10.2, "upper_mark_eV": -3.4}, "Ge 4p": {"electrons_per_atom": 3.6, "centre_eV": -2.74, "lower_mark_eV": -5.5, "upper_mark_eV": -1.0}}, "states_at_the_fermi_level_per_eV_per_atom": 0.28, "mean_states_per_eV_per_atom_in_ranges_from_the_fermi_level": {"−1.5 to 0 eV": 0.35, "−0.3 to 0 eV": 0.31, "0 to 0.3 eV": 0.3, "0 to 1.5 eV": 0.47}, "shares_at_the_fermi_level_percent": {"La 5d": 20, "Ge 4p": 16, "Ge 4s": 4, "La 4f": 3, "the rest": 57}, "states_at_the_fermi_level_per_eV_per_atom_of_its_element": {"La 5d": 0.52, "La 4f": 0.082, "Ge 4s": 0.045, "Ge 4p": 0.21}}, "ground_state": {"method": "r²SCAN", "program": "our DFT code", "energy_above_hull_meV_per_atom": 32, "magnetic_order": "none"}, "notes_on_the_results": {"notes": ["Within 1.5 eV of the Fermi level the density of states, per eV and atom and averaged over about 0.1 eV, is highest (0.76) at the upper end of that range. Within 1.5 eV of the Fermi level it is lowest (0.26) at −0.05 eV.", "The rest of the states lies in shells that aren't named, such as most elements' outer s, or in no orbital, as between the atoms. At the Fermi level it is so large that the named shells are a poor description. Most metals' empty p shells aren't projected on, so their neighbours' counts and shares take in part of that weight."]}, "run_times": {"this_property": ["Our DFT code, r²SCAN single point with density of states (9 atoms, 256 k-points, 1,575-point k-mesh for the density of states): 11 s on 16 vCPUs (AMD EPYC)."]}}